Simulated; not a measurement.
{"formula": "Ti4Ni15Cu", "space_group": "P4/mmm", "property": "electric field gradients and quadrupole couplings", "method": {"name": "r²SCAN", "program": "our DFT code", "known_error": "In our tests on 74 crystals, none a known magnet or with a U, 83 quadrupole couplings lay typically 10% from the measured ones, but small ones can be far off, and in four salts with nearly degenerate d orbitals Fe's Mössbauer splittings were mostly 1.6 to 3 times too large."}, "notes": ["The gradients are for atoms at rest. Vzz is the tensor's principal value of largest size. A coupling is the size of eQVzz/h, for the isotope's tabulated quadrupole moment Q (Stone, IAEA, INDC(NDS)-0833, 2021). A site's number counts its element's sites in the structure's order.", "The gradients are those of the magnetic state, whose order, uneven filling of the orbitals or slight distortion can give a site a gradient or an asymmetry that the structure's symmetry forbids. Where it makes a site's atoms differ, the largest is given. An NQR line leaves out the hyperfine field of that order, which would split it.", "The remaining notes are on the crystal's structure and ground state.", "r²SCAN can give a metal moments that are too large, or that the real one lacks, and can choose the wrong order."], "caution": "Some of these results are doubtful; see the notes after them.", "values": {"sites": {"Ti1": {"Vzz_1e21_V_per_m2": -0.02}, "Ti2": {"Vzz_1e21_V_per_m2": -0.02}, "Ni1": {"Vzz_1e21_V_per_m2": 2.85, "asymmetry": 0.0, "isotope": "61Ni", "quadrupole_coupling_size_MHz": 11.1, "highest_NQR_line_MHz": 5.57}, "Ni2": {"Vzz_1e21_V_per_m2": -3.57, "asymmetry": 0.09, "isotope": "61Ni", "quadrupole_coupling_size_MHz": 14.0, "highest_NQR_line_MHz": 7.0}, "Ni3": {"Vzz_1e21_V_per_m2": -3.89, "asymmetry": 0.0, "isotope": "61Ni", "quadrupole_coupling_size_MHz": 15.2, "highest_NQR_line_MHz": 7.62}, "Ni4": {"Vzz_1e21_V_per_m2": -3.55, "asymmetry": 0.0, "isotope": "61Ni", "quadrupole_coupling_size_MHz": 13.9, "highest_NQR_line_MHz": 6.95}, "Ni5": {"Vzz_1e21_V_per_m2": 0.82, "asymmetry": 0.58, "isotope": "61Ni", "quadrupole_coupling_size_MHz": 3.22, "highest_NQR_line_MHz": 1.7}, "Ni6": {"Vzz_1e21_V_per_m2": -3.08, "asymmetry": 0.08, "isotope": "61Ni", "quadrupole_coupling_size_MHz": 12.1, "highest_NQR_line_MHz": 6.04}, "Cu": {"Vzz_1e21_V_per_m2": 0.23, "asymmetry": 0.0, "Vzz_axis": "along c", "isotope": "63Cu", "quadrupole_coupling_size_MHz": 1.2, "highest_NQR_line_MHz": 0.6}}}, "structure": {"cell": {"a": 3.561, "c": 17.752}, "sites": [["Ti", "2g", 0, 0, 0.1951], ["Ti", "2g", 0, 0, 0.3988], ["Ni", "1c", 0.5, 0.5, 0], ["Ni", "2e", 0, 0.5, 0.5], ["Ni", "2h", 0.5, 0.5, 0.1987], ["Ni", "2h", 0.5, 0.5, 0.3996], ["Ni", "4i", 0, 0.5, 0.0973], ["Ni", "4i", 0, 0.5, 0.299], ["Cu", "1a", 0, 0, 0]], "relaxed_in": "r²SCAN", "starting_structure": "a calculated one from the Alexandria database"}, "ground_state": {"method": "r²SCAN", "program": "our DFT code", "energy_above_hull_meV_per_atom": 19, "magnetic_order": "ferromagnetic", "kind_of_order_is_decided_in_this_method": false}, "notes_on_the_results": {"notes": ["At Cu, a coarser mesh of k-points changes the gradient by 7%.", "By Löwdin's projections, Cu's d orbitals hold 9.76 electrons, and dxy + dx²−y² − (dxz + dyz)/2 − dz² is 0.00, with z along the axis of Vzz. These counts move charge from anions to cations, so they compare only between sites with like neighbours, and to about 0.03 electron. A positive imbalance makes Vzz more positive, but uneven p orbitals, which aren't counted, often outweigh it.", "The gradient at Ni1, Ni2, Ni3, Ni4, Ni5 and Ni6 is less sure than the known error says. In our repeats of gradients over 0.3 × 10²¹ V/m² that passed our other checks, our DFT code's and VASP's sizes differed by over a quarter at 17 of 48 sites of Ni and 12 of 44 of Ir, against 4% of all others.", "At Ti1, Ti2, Ni1, Ni2, Ni3, Ni4, Ni5 and Ni6, a coarser mesh of k-points may change the gradient by up to a quarter, or by 0.04 × 10²¹ V/m² where it is small.", "At Ti1 the asymmetry comes out as 0.00, and 49Ti's coupling and highest NQR line as 0.145 and 0.031 MHz. Only Vzz is given as a value, and it shows only that the gradient is near zero, since in a metal so small a one may be mostly the k-mesh's noise.", "At Ti2 the asymmetry comes out as 0.00, and 49Ti's coupling and highest NQR line as 0.102 and 0.022 MHz. Only Vzz is given as a value, and it shows only that the gradient is near zero, since in a metal so small a one may be mostly the k-mesh's noise.", "The remaining notes are on the crystal's structure and ground state.", "The magnetic order is undecided, since the lowest states are too close to rank with confidence."]}, "run_times": {"this_property": ["Our DFT code, r²SCAN single point with electric field gradients, 2 runs (20 atoms, spin-polarised): 77 s (392 k-points) and 1.8 min (900 k-points) on 16 vCPUs (AMD EPYC).", "Our DFT code, r²SCAN single point (20 atoms, 968 k-points, spin-polarised): 1.9 min on 16 vCPUs (AMD EPYC).", "Together these used 80 vCPU-minutes."]}}